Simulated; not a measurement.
{"formula": "SrBiAlS4", "space_group": "P2_1/m", "property": "large polarons", "method": {"name": "r²SCAN+rVV10, by Fröhlich's model and Feynman's solution of it, from the band masses, the Born charges and the vibrations at Γ, with the response to a field in r²SCAN", "program": "dft", "known_error": "In our tests on six simple semiconductors and halides, the electrons' coupling lay within 20% of the value that follows from measurements in five (listed by Devreese, arXiv:cond-mat/0004497) and was half of it in CuCl (whose measured phonon we took from memory), and holes, edges of d or f bands and compounds of Pb, Bi or Po weren't tested."}, "notes": ["Spin–orbit coupling is left out. Where an edge is made of the levels of Bi, other than s levels, it can change that carrier's mass severalfold, and the other values change with the mass.", "Masses are in electron masses, at the polar phonons' energy from each band edge, and α is the Fröhlich coupling. The model leaves out short-range forces, which can trap a carrier whatever its α.", "Here k is in the reciprocal vectors of the cell that is given.", "The remaining notes are on the crystal's structure and ground state.", "Without spin–orbit coupling, the gap in r²SCAN+rVV10 of a compound of Pb, Bi or Po can be far wider than the real one, as it is in PbTe and Bi₂Te₃.", "With spin–orbit coupling a gap in r²SCAN+rVV10 is usually too narrow, so it needn't be nearer the real one than the gap without."], "caution": "Some of these results are doubtful; see the notes after them.", "structure": {"cell": {"a": 6.597, "b": 6.722, "c": 8.035, "beta": 107.67}, "sites": [["Sr", "2e", 0.2431, 0.25, 0.4406], ["Bi", "2e", 0.2717, 0.25, 0.9574], ["Al", "2e", 0.7336, 0.25, 0.8114], ["S", "2e", 0.9396, 0.25, 0.0887], ["S", "2e", 0.9374, 0.25, 0.6372], ["S", "4f", 0.495, 0.0043, 0.2421]], "relaxed_in": "r²SCAN+rVV10", "starting_structure": "a calculated one from the Alexandria database"}, "values": {"electron_frohlich_coupling": null, "electron_polaron_binding_meV": null, "electron_polaron_mass_m_e": null, "hole_frohlich_coupling": null, "hole_polaron_binding_meV": null, "hole_polaron_mass_m_e": null, "mean_longitudinal_polar_phonon_meV": null}, "ground_state": {"method": "r²SCAN+rVV10", "program": "dft", "energy_above_hull_meV_per_atom": 71, "magnetic_order": "none"}, "notes_on_the_results": {"notes": ["A vibration at Γ is imaginary, at 62i cm⁻¹, so the crystal would distort. That vibration's kinetic energy is 80% S and 12% Sr.", "ε∞ is 6.40. What follows is for the undistorted crystal, and leaves out any vibration that stays imaginary with the long wave's own field. By the others, 1/ε∞ − 1/ε₀, as a mean over directions, is 0.113. The longitudinal polar modes that screen most lie between 4 and 59 meV. One mean stands for them only roughly. Of all this, only ε∞ counts as a value.", "Electrons, at a point near k = (0.42, 0.36, 0.03): the conductivity mass is 0.84, and α uses ⟨√m⟩² = 1.0. Summed over the polar modes, α is 2.73, and with a mean phonon of 25 meV the length √(ħ/2mω) is 12.3 Å. The polaron is bound by 71.1 meV, and its mass is 1.9. With the band's anisotropy, the coupling is taken to add to the polaron's mass as α = 3.69 would in a round band. By direction and band, the masses run from about 0.50 to 4.8 or more, so one mass stands for them only roughly. None of these numbers for the electrons counts as a value, since the crystal would distort, and since in r²SCAN+rVV10 another valley at a point near k = (0, 0.32, 0.5), or a flat stretch of the band, lies within 0.05 eV of their edge, and the model leaves that out.", "Holes, at Γ: the conductivity mass is 1.1, and α uses ⟨√m⟩² = 1.2. Summed over the polar modes, α is 3.01, and with a mean phonon of 25 meV the length √(ħ/2mω) is 11.1 Å. The polaron is bound by 79.0 meV, and its mass is 2.6. With the band's anisotropy, the coupling is taken to add to the polaron's mass as α = 3.89 would in a round band. By direction and band, the masses run from about 0.56 to 3.0 or more, so one mass stands for them only roughly. Another valley at the zone-boundary point k = (0.5, 0, −0.5), 0.07 eV further from the gap, is left out. None of these numbers for the holes counts as a value, since the crystal would distort."]}, "run_times": {"this_property": ["r²SCAN+rVV10 finite-difference Γ-point phonons with their ground state (14 atoms, 48 k-points): 2.0 min on 16 vCPUs (Intel Xeon).", "r²SCAN DFPT permittivity and Born charges with their ground state (14 atoms, 48 k-points, further k-points of its own for the field's response): 64 s on 16 vCPUs (Intel Xeon).", "r²SCAN+rVV10 single point with band energies, 2 runs (14 atoms, 30 k-points): 15 s (bands at 105 k-points) and 21 s (bands at 393 k-points) on 16 vCPUs (Intel Xeon).", "r²SCAN+rVV10 single point with band energies, 5 runs (14 atoms, 30 k-points): from 10 s (bands at 1 k-point) to 15 s (bands at 20 k-points) on 4 vCPUs (Intel Xeon), summing to 63 s.", "Together these used 64 vCPU-minutes."]}}